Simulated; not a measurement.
{"material": "amorphous Si₈₂Al₁₀Ba₈ oxynitride with 69% N", "family": "silicate glasses and oxynitrides", "design": {"base": "Si", "second": "Ba", "second_percent": 8, "third": "Al", "third_percent": 10, "fourth": null, "fourth_percent": 0, "nitrogen": 69}, "nominal_atomic_percent": {"Al": 4.18, "Ba": 3.35, "N": 40.13, "O": 18.03, "Si": 34.3}, "method": "The learned potential PET-MAD-S 1.6 cooled 6 melts of about 100 atoms (starting temperature 3700 to 4200 K) at 80 to 93 K/ps, with its pressure corrected to DFT's, to 45% of their starting temperature, and then to 300 K in a few ps. r²SCAN+rVV10 then relaxed each glass's atoms and volume at 0 K. Springs kept the hot anions from pairing. So fast a quench leaves more disorder than a real glass has, and the composition may really crystallise or unmix. VASP then calculated the cells in r²SCAN+rVV10 at one k-point, without spin. A cell counts as relaxed if no force is over 0.15 eV/Å. A learned potential proposes how the ions follow a strain or a field, and directions in which it slides are pinned. That can leave one cell's modulus a fifth too high. The moduli are Voigt's averages, an upper bound. Neighbours are counted within 1.32 times the cation's usual distance to its three nearest anions, and their means are over the cations. The mean bond length averages each kind of bond's median. The formation energy is from the elements' crystals and molecules, whose runs had their own cutoff and k-meshes, with no correction. The electrons' responses are plain r²SCAN's. The spectrum is of independent electrons on a finer mesh, with the empty bands raised by HSE06's shift. Tauc's line is fitted where α is 30,000 to 200,000 per cm, and no gap is given where it ends well below the cells' lowest transitions. The index is at 633 nm, from ε∞ in a finite field, with that spectrum's dispersion.", "check_against_measurements": {"summary": "Against measurements on dense films and bulk glasses of oxides and oxynitrides, this method's mean error, and its root-mean-square error in a change, were: density 1% low and 5% (45 cases); Young's modulus 18% low and 21% (29 cases); index 1% high and 3% (34 cases); dielectric constant κ 3% low and 37% (76 cases); Tauc gap 13% low and 23% (31 cases, and 1 with no value). Over amorphous materials of all sorts, they were 1% high and 2% for 50 bond lengths, and 1% high and 13% for 53 coordination numbers. No formation energy or thermal conductivity was compared.", "properties": {"density": {"bar": "met", "least_change_taken_as_resolved": "12%"}, "Young's modulus": {"bar": "missed, with an error in a change of 21% (23% among films), against a bar of 11% and 64% for predicting no change", "least_change_taken_as_resolved": "26%"}, "refractive index": {"bar": "missed, with an error in a change of 4.1% among films, against a bar of 3.5% and 19% for predicting no change", "least_change_taken_as_resolved": "7%"}, "dielectric constant κ": {"bar": "missed, with an error in a change of 37% (45% among films), against a bar of 15% and 90% for predicting no change", "least_change_taken_as_resolved": "45%"}, "Tauc gap": {"bar": "missed, with an error in a change of 23%, against a bar of 9% and 39% for predicting no change", "least_change_taken_as_resolved": "26%"}, "mean bond length": {"bar": "missed, with an error in a change of 2.7% among films, against a bar of 2% and 22% for predicting no change", "least_change_taken_as_resolved": "4%"}, "mean coordination number": {"bar": "missed, with an error in a change of 13% (15% among films), against a bar of 10% and 69% for predicting no change", "least_change_taken_as_resolved": "17%"}}}, "density_g_per_cm3": {"mean": 3.24, "standard_error": 0.037, "cells": 6}, "youngs_modulus_gpa": {"mean": 173.562, "standard_error": 8.05, "cells": 6}, "refractive_index": {"mean": 1.882, "standard_error": 0.01, "cells": 4}, "static_dielectric_constant": {"mean": 8.469, "standard_error": 0.196, "cells": 4}, "tauc_gap_ev": {"mean": 4.683, "standard_error": 0.122, "cells": 4}, "mean_coordination": {"mean": 4.339, "standard_error": 0.031, "cells": 6}, "mean_bond_length_angstrom": {"mean": 1.909, "standard_error": 0.008, "cells": 6}, "formation_energy_ev_per_atom": {"mean": -1.674, "standard_error": 0.008, "cells": 6}, "reuss_lower_bound_on_youngs_modulus_gpa": 165.746, "neighbours": {"Al": {"N": {"number": 3.16, "median_distance_angstrom": 1.891}, "O": {"number": 1.0, "median_distance_angstrom": 1.791}}, "Ba": {"N": {"number": 4.45, "median_distance_angstrom": 3.02}, "O": {"number": 3.45, "median_distance_angstrom": 2.873}}, "N": {"Al": {"number": 0.328, "median_distance_angstrom": 1.891}, "Ba": {"number": 0.369, "median_distance_angstrom": 3.02}, "Si": {"number": 2.61, "median_distance_angstrom": 1.735}}, "O": {"Al": {"number": 0.231, "median_distance_angstrom": 1.791}, "Ba": {"number": 0.639, "median_distance_angstrom": 2.873}, "Si": {"number": 1.833, "median_distance_angstrom": 1.651}}, "Si": {"N": {"number": 3.053, "median_distance_angstrom": 1.735}, "O": {"number": 0.961, "median_distance_angstrom": 1.651}}}, "spectrum": {"note": "Near and below the gap it includes the defect states that so fast a quench leaves.", "photon_energy_ev": [3.7, 4.2, 4.7, 5.2, 5.7, 6.2, 6.7, 7.2, 7.7], "epsilon_2": [0.0, 0.014, 0.049, 0.184, 0.386, 0.767, 1.255, 1.764, 2.319]}, "notes_on_the_results": {"remarks": ["HSE06's highest filled and lowest empty levels at Γ, which may be a defect's, lie 4.11, 4.15, 4.40, 3.94 eV apart in the cells. It puts the six levels on each side of the gap 0.93 eV further apart, on average, than r²SCAN does.", "Tauc's line is fitted to the cells' mean r²SCAN spectrum of independent electrons, raised by that much, where α is 30,000 to 200,000 cm⁻¹. α first reaches 10,000 cm⁻¹ at 4.85 eV and 100,000 cm⁻¹ at 6.15 eV.", "The cells' own indices are 1.901, 1.892, 1.880, 1.856, and those cells' mean density is 3.201 g/cm³."]}, "run_times": ["melt and quench on the learned potential PET-MAD-S 1.6 (with VASP's single points, to correct its pressure), 6 runs (98 to 103 atoms): 3,050 to 6,677 s each on 4 vCPUs (AMD EPYC, Intel Xeon).", "r²SCAN+rVV10 relaxation in VASP, 6 runs (98 to 103 atoms): 226 to 861 s each on 16 vCPUs (AMD EPYC, Intel Xeon).", "r²SCAN response to a field in VASP, 4 runs (98 to 101 atoms): 747 to 1,292 s each on 16 vCPUs (AMD EPYC, Intel Xeon).", "r²SCAN+rVV10 force constants in VASP, 4 runs (98 to 101 atoms): 564 to 729 s each on 16 vCPUs (AMD EPYC).", "r²SCAN+rVV10 elastic constants in VASP, 6 runs (98 to 103 atoms): 491 to 1,199 s each on 16 vCPUs (AMD EPYC, Intel Xeon).", "HSE06 levels in VASP, 4 runs (98 to 101 atoms): 118 to 219 s each on 16 vCPUs (AMD EPYC).", "r²SCAN optical spectrum in VASP, 4 runs (98 to 101 atoms): 567 to 620 s each on 16 vCPUs (AMD EPYC)."]}